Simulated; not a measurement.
{"formula": "Ca2Mg2GeSi", "space_group": "P4mm", "property": "band gap under pressure", "method": {"name": "r²SCAN, from cells of slightly less and more volume with the shape and atoms relaxed, at 0 K", "program": "dft", "known_error": "In our tests of r²SCAN on nine mostly stiff crystals without moments, the gap's dE/d ln V was on average 1.0 eV from the measured one and its dE/dP 7 meV per GPa, though a soft crystal's error per GPa can be many times that."}, "caution": "Some of these results are doubtful; see the notes after them.", "structure": {"cell": {"a": 4.391, "c": 7.295}, "sites": [["Ca", "1a", 0, 0, 0], ["Ca", "1b", 0.5, 0.5, 0.3086], ["Mg", "2c", 0.5, 0, 0.6554], ["Ge", "1a", 0, 0, 0.4214], ["Si", "1b", 0.5, 0.5, 0.8853]], "relaxed_in": "r²SCAN", "starting_structure": "a calculated one from the Open Quantum Materials Database"}, "values": {"gap_slope_with_pressure_meV_per_GPa": -27.3, "gap_slope_with_log_volume_eV": 1.39, "least_direct_gap_slope_with_log_volume_eV": 0.92, "hydrostatic_bulk_modulus_GPa": 50.9}, "ground_state": {"method": "r²SCAN", "program": "dft", "energy_above_hull_meV_per_atom": 24, "band_gap_eV": 0.29, "magnetic_order": "none"}, "notes_on_the_results": {"notes": ["With 1% less and more volume (steps of 0.01 in ln V), and the shape and atoms relaxed, the pressure changes by +0.52 and −0.50 GPa, which is a bulk modulus of 50.9 GPa. Each 1% of volume changes a by 0.34% and c by 0.32%.", "The r²SCAN gap changes by −14 meV when squeezed and by +13 meV when stretched, so dE/d ln V is 1.39 eV and dE/dP is −27.3 meV per GPa.", "The least direct gap changes by −9 meV when squeezed and by +9 meV when stretched, so its dE/d ln V is 0.92 eV and its dE/dP is −18.2 meV per GPa.", "A slope of under 1 eV in the volume is within the method's error, so even its sign is unsure.", "The remaining notes are on the crystal's structure and ground state.", "In r²SCAN, a gap as narrow as this crystal's is often half the real one, or less."]}, "run_times": {"this_property": ["r²SCAN relaxation in a fixed cell, 5 runs (6 atoms, 294 k-points): from 12 s (1 step) to 18 s (3 steps) on 4 vCPUs (AMD EPYC), summing to 78 s.", "r²SCAN single point with band energies, 2 runs (6 atoms, 150 k-points): 13 s (bands at 98 k-points) and 14 s (bands at 109 k-points) on 4 vCPUs (AMD EPYC).", "Together these used 7.0 vCPU-minutes."]}}